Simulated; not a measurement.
{"formula": "InGaO3", "space_group": "P6_3/mmc", "property": "point defect", "of": {"defect": "Mg on Ga's site"}, "method": {"name": "r²SCAN supercell at one k-point, searched from several starting structures in PBEsol, relaxed in VASP, given its energies by single points in our DFT code, corrected for its size, and set against HSE06's band edges, with VASP's changes of energy in a larger supercell of 190 atoms", "program": "VASP 6.6.1 for the supercells' structures, with our DFT code for their energies, our DFT code for the band edges and the permittivity, and pydefect 0.10.1 for the correction", "known_error": "Twenty-four acceptors' levels were 0.26 eV from measured ones on average, and mostly too deep, and localised holes were up to 0.8 eV too deep; formation energies were 0.5 eV off for Schottky and Frenkel pairs, nearly all in halides, and a like calculation of neutral oxygen vacancies was 0.8 eV off; those tests had no larger supercell, with which 21 acceptors' error fell from 0.22 to 0.16 eV. All those tests but the oxygen vacancies' had VASP's energies for the supercells, and not our DFT code's. The cells weren't relaxed again in our DFT code, which would usually change the energies only slightly. A capture's relaxation and emission peak are more sensitive to that."}, "notes": ["Charges from +1 to −1 were calculated, in a supercell of 90 atoms whose images lie 10.0 Å apart. There, at one mean-value k-point, away from Γ, VASP relaxed eleven defect structures with PBEsol, and then, with r²SCAN, the best at each charge that the defect held. A relaxation stops, often at its first step in the second functional, once it is predicted to gain under 4 meV more in the first or 8 meV in the second, and that gain is counted. One that runs out of steps may have up to 50 meV left. The size correction (after Kumagai and Oba) uses a static permittivity of 9.6 to 16.1 by axis.", "This Mg has no valence electron left to give once the defect's charge is −1, so at +1 the further holes are on the host's atoms. Only the nearest neighbours are listed, so longer bonds may be left out. HSE06 often makes so wide a gap too narrow, by a few tenths of an eV or, in the widest, by over 2 eV, so levels may lie further from one edge or both than is given, and one just inside the true gap may be missed. The edges' error also passes into the formation energies of charged states, and of those with a shallow or localised carrier.", "The remaining notes are on the crystal's structure and ground state.", "The gap of an oxide of Zn, Cd, In or tetravalent Sn in r²SCAN is often half the real one."], "caution": "Some of these results are doubtful; see the notes after them.", "structure": {"cell": {"a": 3.321, "c": 12.045}, "sites": [["In", "2a", 0, 0, 0], ["Ga", "2c", "1/3", "2/3", 0.25], ["O", "2b", 0, 0, 0.25], ["O", "4f", "1/3", "2/3", 0.0875]], "relaxed_in": "r²SCAN", "starting_structure": "a measured one from the Crystallography Open Database"}, "values": {"host_band_gap_eV": 3.28, "stable_charges": [1, 0, -1], "transition_levels": [{"charges": "+1/0", "above_valence_band_eV": null, "below_conduction_band_eV": null}, {"charges": "0/-1", "above_valence_band_eV": 1.23, "below_conduction_band_eV": 2.05, "kind": "hole localised at the defect"}], "formation_energy_with_fermi_level_at_valence_band_top_eV": {"+1": 1.74, "0": 1.94, "-1": 3.17}, "formation_energy_with_fermi_level_in_mid_gap_eV": 1.53, "growth_for_these_energies": {"favours_the_defect": "most", "chemical_potentials_from_elements_at_0_K_eV": {"Mg": -5.19, "Ga": -3.58}, "in_equilibrium_with": ["O₂ gas at 1000 K and 1 bar", "solid In₂O₃ from the Materials Project", "solid MgGa₂O₄ from OQMD"]}, "unpaired_electrons": {"+1": 0, "0": 1, "-1": 0}, "capture_of_a_carrier": {"charge_before": 0, "captures": "electron", "zero_phonon_line_eV": 2.05, "relaxation_energy_eV": 0.93, "mean_phonon_energy_meV": 56, "huang_rhys_factor": 16.5, "classical_barrier_to_nonradiative_capture_eV": 0.34, "emission_peak_if_radiative_eV": 1.12, "emission_width_at_300_K_eV": 0.6}}, "ground_state": {"method": "r²SCAN", "program": "our DFT code", "energy_above_hull_meV_per_atom": 0, "magnetic_order": "none"}, "notes_on_the_results": {"notes": ["Aligned by the mean electrostatic potential, HSE06's valence-band top lies 0.80 eV below r²SCAN's, and its conduction-band bottom 0.25 eV above r²SCAN's, whose gap is 2.22 eV with the supercell's settings. Unless it is said below, a deep level stays put while those edges move, so its depth changes by that edge's shift.", "The formation energies and levels are from single points in our DFT code with r²SCAN, at the same k-point, on the structures that VASP relaxed: the perfect cell's and the defect's at charges of +1, 0 and −1, and also as the trapped hole distorts it. The elements' energies are our DFT code's too, as the chemical potentials are. The structures, the spins, the orbitals that decide which states count, the changes in the larger supercell and the relaxation that follows a capture are VASP's. So are r²SCAN's own gap and band edges above, and the energy by which the perfect crystal traps a carrier, which therefore compares only roughly with the energies here.", "With r²SCAN, VASP also relaxed the states that are stable or nearly so in a larger supercell, of 190 atoms whose images lie 13.8 Å apart, and corrected them likewise. That changed their energies by −0.04 eV at +1, 0.00 eV at 0, −0.04 eV at 0 with the hole trapped and −0.02 eV at −1. The results include those changes, while the structures, the relaxation that follows a capture and any other state's energy are the first cell's. Counting from the valence-band top, the first cell alone gave (+1/0) unsettled at 0.20 eV; (0/−1) at 1.22 eV.", "The level (+1/0) isn't settled, since if the localised hole comes out too deep, it comes out too near the valence band. The crossing (+1/−1) doesn't depend on that, and lies 0.71 eV above the valence-band top. At the level (0/−1) the hole is localised on a single O (one with 2 Ga and 1 Mg neighbours). Its energy is taken from the orbital that it empties, in the distorted cell with that orbital filled, since r²SCAN would spread it out, and moves with the valence-band top from r²SCAN to HSE06.", "At a charge of −1, it has 5 O at 2.01 Å, where Ga had 5 O at 1.92 to 1.96 Å. At a charge of +1, it has 5 O at 1.89 to 2.04 Å, where Ga had 5 O at 1.92 to 1.96 Å, and lies 0.3 Å off the site, and one O atom has moved 1.1 Å off its site, and two O have formed a bond of 1.51 Å. At a charge of 0 the defect has the localised hole. 73% of its orbital is on one O. The O's 2 bonds to Ga, of 1.87 Å, lengthen by 0.09 Å, and its bond to Mg, of 2.00 Å, lengthens by 0.07 Å. Farther out, one In at 2.89 Å moves most, by 0.17 Å outwards.", "At a charge of 0 the defect can capture an electron from the conduction-band bottom, which frees 2.05 eV. The atoms then move, by 2.8 amu^½ Å in mass-weighted distance, and give 0.93 eV to phonons, so the emission peaks at 1.12 eV. Of that relaxation, 0.26 eV is the correction for the cell's size, mostly for the ions' polarisation beyond it. The motion and its forces are only those within the cell. By the forces that set off that motion, the phonons' mean energy is 56 meV, and so the Huang–Rhys factor is 16. That makes the band 0.54 eV wide at half its height in the cold, and 0.60 eV at 300 K. The two states' parabolas cross 0.34 eV up, which is the classical barrier to capture without light. Any error in HSE06's gap passes into these energies. Stiff modes rule the phonons' mean energy, so the Huang–Rhys factor is a lower bound. In our tests in GaN, this method's emission peaks were 0.15 to 0.9 eV too low.", "By this method a hole also traps itself in the perfect crystal, by 0.58 eV, so no more than the rest of its depth binds it to the defect.", "These numbers aren't settled, and are only for information. Counted from the valence-band top, the runs put the level (+1/0) at 0.20 eV.", "O₂ is taken as no richer than at 1000 K and 1 bar, and all else is at 0 K. With the Fermi level less than 0.11 eV below the conduction-band bottom its energy is below zero, so it would form until it had pushed the Fermi level back."]}, "run_times": {"this_property": ["Our DFT code, r²SCAN single point, 6 runs: from 6 s (10 atoms, 98 k-points) to 82 s (90 atoms, 1 k-point, spin-polarised) on 4 vCPUs (Intel Xeon), summing to 4.2 min.", "Our DFT code, HSE06 single point with band energies (10 atoms, 98 k-points, bands at 5 k-points): 22 s on 16 vCPUs (AMD EPYC).", "Our DFT code, r²SCAN single point with band energies, 2 runs (10 atoms, 243 k-points): 4 s (bands at 4 k-points) and 4 s (bands at 19 k-points) on 4 vCPUs.", "Our DFT code, r²SCAN DFPT Γ-point phonons, permittivity and Born charges with their ground state (10 atoms, 192 k-points, further k-points of its own for the field's response): 4 s on one H100 GPU.", "pydefect, finite-size charge corrections, 18 runs: 2 to 4 s each on 4 vCPUs (AMD EPYC), summing to 43 s.", "Its runs, timed or not, include those on the perfect crystal, and any on an element, but not those behind its hull of competing phases."]}}